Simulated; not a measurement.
{"formula": "Zr3N4", "space_group": "R-3m", "property": "lattice thermal conductivity", "of": {"temperature_K": 300}, "method": {"name": "the phonons' Boltzmann equation with three-phonon, four-phonon and isotope scattering, and wave-like tunnelling between branches, on forces from r²SCAN", "program": "The DFT code, phono3py 4.13 and FourPhonon 1.3, with our own scripts for the force constants", "known_error": "In our test of r²SCAN near 300 K on 7 crystals with such strongly damped phonons, it was typically a factor of 1.4 from the measured value, and mostly too low."}, "notes": ["The conductivity is a mean over directions, for the perfect lattice as it is at 0 K, whether or not that survives to this temperature.", "The force constants were fitted to the forces in 114 randomly displaced supercells, with Born charges found by perturbation theory with r²SCAN.", "The strongest bonds set the cubic forces' share, which says little of a loosely held atom.", "The carriers' medians are weighted by the heat that each mode carries, and that of the free path needn't be the product of the other two. These medians follow whichever modes still carry the heat, so more scattering can raise them.", "Branches are counted from the lowest at each wavevector.", "The phonons' mesh has 1,521 wavevectors, and a listed mode's share of the heat is that of all its equivalent wavevectors together. The modes nearest Γ also stand for the longer waves that the mesh misses, so their shares, and those of the lowest frequencies, depend on the mesh. The four-phonon rates are sampled at random, so the lifetime and share of a mode that is scattered mostly that way can be far off.", "Tunnelling between branches is in the conductivity, and is left out of the shares of the heat and of the medians.", "An element's sites are numbered in the order in which the structure lists them.", "Wavevectors q are in the reciprocal axes of the conventional cell.", "The remaining notes are on the crystal's structure and ground state.", "The gap in r²SCAN is typically 20 to 30% too narrow, by our tests."], "caution": "Some of these results are doubtful; see the notes after them.", "values": {"conductivity_W_per_m_K": 5.0, "conductivity_by_axis_W_per_m_K": {"a": 5.3, "b": 5.3, "c": 4.5}, "isotopically_pure_conductivity_W_per_m_K": 5.1, "conductivity_in_100_nm_grains_W_per_m_K": 4.0, "conductivity_by_axis_within_one_100_nm_grain_W_per_m_K": {"a": 4.5, "b": 4.5, "c": 3.2}, "frequency_below_which_heat_is_carried_in_100_nm_grains_cm-1": {"50%": 125, "90%": 410}, "percent_of_heat_by_the_lowest_three_branches_in_100_nm_grains": 43, "lattice_thermal_diffusivity_mm2_per_s": 2.0, "isochoric_heat_capacity_MJ_per_m3_K": 2.53, "heat_carriers": {"median_free_path_nm": 8.4, "median_speed_km_per_s": 3.9, "median_lifetime_ps": 2.3, "percent_of_heat_capacity_that_carries_half_the_heat": 2.0}, "frequency_below_which_heat_is_carried_cm-1": {"50%": 104, "90%": 366}, "percent_of_heat_by_frequency_cm-1": {"0 to 100": 49, "100 to 200": 27, "200 to 300": 11, "300 to 400": 5, "400 to 500": 3, "500 to 600": 3, "over 600": 2}, "percent_of_heat_by_branch": {"1": 21, "2": 21, "3": 11, "4": 9, "5": 8, "6": 3, "7 to 21": 28}, "modes_that_carry_the_most_heat": [{"branch": 1, "at": "q = (1/13, 0, 0)", "equivalent_wavevectors": 6, "frequency_cm-1": 32, "speed_km_per_s": 4.5, "lifetime_ps": 33, "percent_of_heat": 6.1}, {"branch": 2, "at": "q = (0, 1/13, 1/3)", "equivalent_wavevectors": 6, "frequency_cm-1": 45, "speed_km_per_s": 4.4, "lifetime_ps": 26, "percent_of_heat": 3.8}, {"branch": 1, "at": "q = (0, 1/13, 1/3)", "equivalent_wavevectors": 6, "frequency_cm-1": 44, "speed_km_per_s": 4.4, "lifetime_ps": 20, "percent_of_heat": 2.8}, {"branch": 2, "at": "q = (1/13, 0, 0)", "equivalent_wavevectors": 6, "frequency_cm-1": 33, "speed_km_per_s": 4.3, "lifetime_ps": 14, "percent_of_heat": 2.3}, {"branch": 1, "at": "q = (0, 0, 1/3)", "equivalent_wavevectors": 2, "frequency_cm-1": 18, "speed_km_per_s": 4.0, "lifetime_ps": 94, "percent_of_heat": 2.0}, {"branch": 2, "at": "q = (0, 0, 1/3)", "equivalent_wavevectors": 2, "frequency_cm-1": 18, "speed_km_per_s": 4.0, "lifetime_ps": 94, "percent_of_heat": 2.0}, {"branch": 3, "at": "q = (0, 0, 1/3)", "equivalent_wavevectors": 2, "frequency_cm-1": 30, "speed_km_per_s": 6.7, "lifetime_ps": 31, "percent_of_heat": 1.8}, {"branch": 1, "at": "q = (1/13, 0, 1/3)", "equivalent_wavevectors": 6, "frequency_cm-1": 23, "speed_km_per_s": 3.1, "lifetime_ps": 17, "percent_of_heat": 1.2}], "heat_capacity_weighted_anharmonic_linewidth_percent_of_frequency": 5.1, "cubic_forces_at_classical_thermal_displacements_percent_of_harmonic": 12, "four_phonon_percent_of_heat_carrying_phonons_scattering": 19, "tunnelling_percent_of_conductivity": 12}, "structure": {"cell": {"a": 3.432, "c": 25.365}, "sites": [["Zr", "3a", 0, 0, 0], ["Zr", "6c", 0, 0, 0.222], ["N", "6c", 0, 0, 0.1321], ["N", "6c", 0, 0, 0.3782]], "relaxed_in": "r²SCAN", "starting_structure": "a calculated one from the Materials Project"}, "ground_state": {"method": "r²SCAN", "program": "dft", "energy_above_hull_meV_per_atom": 51, "magnetic_order": "none"}, "notes_on_the_results": {"notes": ["The conductivity would be 33% higher without four-phonon scattering, and 1% lower in the relaxation-time approximation.", "Our own correction for the longest sound waves, which phono3py's mesh samples poorly, gives 8% of the conductivity.", "The grains' walls are taken to scatter every phonon. The conductivity in grains includes 0.52 W/(m K) of tunnelling, which was calculated again with the walls' scattering added to the modes' widths. The values by axis within one grain include tunnelling.", "Tunnelling isn't calculated again for the mean values without four-phonon scattering and with one isotope of each element, but is held at 0.58 W/(m K).", "By the fitted force constants, the lowest optical mode at Γ is 82 cm⁻¹, moving the atoms mostly perpendicular to c, with 96% of its kinetic energy on Zr (70% on Zr1 and 26% on Zr2); and the lowest mode of the waves that double the cell, at q = (0, 0, 3/2), is 63 cm⁻¹, moving the atoms mostly perpendicular to c, with 97% of its kinetic energy on Zr (94% on Zr1). A mode can be low because its atoms are heavy, so these shares needn't show which atom is held most loosely.", "At 300 K its phonons are strongly damped. Heat then also shifts their frequencies, which is left out, and can change the value by a third or more.", "A separate calculation of its harmonic spectrum, by frozen waves, found no imaginary mode at its own wavevectors.", "The remaining notes are on the crystal's structure and ground state.", "The crystal lies 51 meV per atom above another structure of this formula, one from the Materials Project in space group Pnma."]}, "run_times": {"this_property": ["Drawing of randomly displaced supercells: 1 s on 4 vCPUs (AMD EPYC).", "r²SCAN single point, 96 runs: from 7 s (21 atoms, 18 k-points) to 19 s (28 atoms, 18 k-points) on 4 vCPUs (AMD EPYC), summing to 22 min.", "r²SCAN single point, 22 runs (35 atoms): from 6 s to 12 s (both of those: 20 k-points) on 16 vCPUs (AMD EPYC), summing to 3.2 min.", "r²SCAN DFPT permittivity and Born charges with their ground state (7 atoms, 338 k-points, further k-points of its own for the field's response): 12 s on 16 vCPUs (AMD EPYC).", "phono3py and FourPhonon, phonon Boltzmann transport with three-phonon scattering and randomly sampled four-phonon processes, after a fit of force constants to given forces (7 atoms, 1,521 three-phonon q-points): 3.8 min on 16 vCPUs (AMD EPYC).", "Together these used 3.4 vCPU-hours."]}}